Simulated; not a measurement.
{"formula": "InN", "space_group": "P6_3mc", "property": "the optical frequencies, with the atoms that move in each", "method": {"name": "lattice dynamics at Γ, starting from the crystal as relaxed in r²SCAN", "program": "our DFT code", "run_in": "r²SCAN", "as_run": ["Our DFT code calculated the vibrations at Γ by perturbation theory in r²SCAN, for the relaxed crystal."], "in_general": "The harmonic frequencies at the zone centre of the primitive cell are calculated in the ground state's own method and magnetic order, for a metal or an insulator. They leave out the longitudinal shift, anharmonicity and the rest of the zone, so they can't show that a crystal is stable. Against 15 or more crystals' measurements, r²SCAN's and HSE06's highest frequency was typically 2 or 3% off, more if soft. Our DFT code gives the force constants, or VASP the forces on displaced atoms, from which our own scripts take them. The scripts impose the crystal's symmetry and the acoustic sum rule, and find the modes."}, "notes": ["Our DFT code calculated the vibrations at Γ by perturbation theory in r²SCAN, for the relaxed crystal."], "values": {"lowest_optical_vibration_at_Γ_in_cm⁻¹": 87, "highest_vibration_at_Γ_without_the_longitudinal_shift_in_cm⁻¹": 573}, "structure": {"cell": {"a": 3.548, "c": 5.722}, "sites": [["In", "2b", "1/3", "2/3", 0], ["N", "2b", "1/3", "2/3", 0.3794]], "relaxed_in": "r²SCAN", "starting_structure": "a measured one from the Crystallography Open Database"}, "notes_on_the_results": {"notes": ["Optical vibrations at Γ in cm⁻¹, each with the element that has the largest share of its kinetic energy: 87 (×2, 92% In), 225 (99% In), 442 (89% N), 469 (×2, 89% N), 485 (×2, 92% N), 573 (99% N). In a polar crystal these are the transverse frequencies.", "Each element's frequency in cm⁻¹, if one of its atoms moved in every primitive cell, all in step, with the other atoms held, as a root mean square over sites and directions: In 170 and N 470. That leaves out the forces between an atom and its own copies, the nearest 3.5 Å away, so an atom that moved alone could be far faster. The root mean square of all the frequencies at Γ, with the three acoustic ones as zero, is 354 cm⁻¹."]}, "run_times": {"this_calculation": ["Our DFT code, r²SCAN DFPT Γ-point phonons with their ground state (4 atoms, 4,332 k-points): 1.8 min on 16 vCPUs (Intel Xeon)."]}}